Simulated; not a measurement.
{"formula": "NaAg2Br2Cl", "space_group": "Cmc2_1", "property": "orbital make-up of the electronic states", "method": {"name": "r²SCAN+rVV10, with Löwdin's projections of the states", "program": "our DFT code", "known_error": "In our tests on 61 crystals, our DFT code and VASP agreed within 0.05 eV on a centre and 1 point on a share nine times in ten, but another choice of orbitals often changes a share by 10 to 60% of itself, and typically moves a centre by 0.1 eV, or by 0.3 for an early metal's d and 0.7 for a metal's p."}, "notes": ["Our DFT code projects the states on free atoms' orbitals, made orthogonal by Löwdin's method, and our own script averages over energy, so counts and shares are approximate.", "A shell's centre is the mean energy of the middle 80% of its filled states, over all its element's atoms, and its marks are the means around their 10% and 90% points. Its count includes its share of the bonds, so a formally empty shell has one too.", "Energies are from the valence-band top, and states are counted down to −12 eV, or −17 for Br 4p and Cl 3p. A shell may have gaps between its marks, so its centre is a mean and needn't be a level. Weight in a distant band can pull a mark far out, and the centre too.", "The shares of the highest filled and the lowest empty state are means over any states that are degenerate with them. Those within 0.3 eV can differ, since a flatter band nearby can outweigh that state.", "These states are calculated without spin–orbit coupling, which would split Br 4p.", "The remaining notes are on the crystal's structure and ground state.", "r²SCAN+rVV10 puts Cu's and Ag's filled d levels too high, so such a compound's gap is typically 1 to 2 eV too narrow, and can close."], "caution": "Some of these results are doubtful; see the notes after them.", "values": {"filled_shells": {"Ag 4d": {"electrons_per_atom": 9.9, "centre_eV": -1.99, "lower_mark_eV": -3.5, "upper_mark_eV": -0.6}, "Br 4p": {"electrons_per_atom": 5.6, "centre_eV": -2.41, "lower_mark_eV": -3.7, "upper_mark_eV": -0.4}, "Cl 3p": {"electrons_per_atom": 5.7, "centre_eV": -2.85, "lower_mark_eV": -3.8, "upper_mark_eV": -0.8}}, "shares_within_0.3_eV_of_the_valence_band_top_percent": {"Ag 4d": 46, "Br 4p": 45, "Cl 3p": 7, "the rest": 2}, "shares_within_0.3_eV_of_the_conduction_band_bottom_percent": {"Br 4p": 4, "Cl 3p": 2, "the rest": 94}, "shares_of_the_highest_filled_state_percent": {"Br 4p": 46, "Ag 4d": 45, "Cl 3p": 7, "the rest": 1}, "shares_of_the_lowest_empty_state_percent": {"Br 4p": 1, "Cl 3p": 1, "the rest": 98}}, "structure": {"cell": {"a": 12.915, "b": 7.755, "c": 7.075}, "sites": [["Na", "4a", 0, 0.1629, 0], ["Ag", "8b", 0.1641, 0.3246, 0.4705], ["Br", "8b", 0.1681, 0.3475, 0.8517], ["Cl", "4a", 0, 0.1575, 0.3726]], "relaxed_in": "r²SCAN+rVV10", "starting_structure": "a calculated one from the Alexandria database"}, "ground_state": {"method": "r²SCAN+rVV10", "program": "our DFT code", "energy_above_hull_meV_per_atom": 116, "magnetic_order": "none"}, "notes_on_the_results": {"notes": ["The rest of the states lies in shells that aren't named, such as most elements' outer s, or in no orbital, as between the atoms. At the conduction-band bottom it is so large that the named shells are a poor description. Most metals' empty p shells aren't projected on, so their neighbours' counts and shares take in part of that weight."]}, "run_times": {"this_property": ["Our DFT code, r²SCAN+rVV10 single point with density of states (12 atoms, 4×4×4 k-mesh, 648-point k-mesh for the density of states): 77 s on 16 vCPUs (Intel Xeon)."]}}